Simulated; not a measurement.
{"formula": "BaSrPd2As2", "space_group": "P-3m1", "property": "relaxed structure and formation energy", "method": {"name": "r²SCAN+rVV10", "program": "dft", "known_error": "On compounds with a large volume per atom in our tests, it missed measured formation enthalpies by 0.06 eV per atom and volumes by 1.7% on average. Its competing phases and elements may have used one too. Put on one zero, their energies agreed within 0.13 meV per atom in nine of ten, but about one magnetic run in fifty ended in another state."}, "notes": ["A learned potential took the relaxation's first steps, and DFT finished it. No distortion of lower symmetry was looked for, except any that an order of spins or orbitals brings, so the crystal may be unstable against one.", "The hull is built from a list of measured and predicted phases of these elements, in the same method. Most of those were relaxed by a learned potential and then loosely by DFT, which in a few left the potential's cell as it was.", "In our tests the cohesive energies of 22 transition metals missed by 0.4 eV per atom on average, and a compound carries its elements' errors in proportion.", "The states at the Fermi level are averaged over about 0.1 eV.", "Our list of phases has no other structure of this formula, so none was compared."], "structure": {"cell": {"a": 4.306, "c": 9.174}, "sites": [["Ba", "1a", 0, 0, 0], ["Sr", "1b", 0, 0, 0.5], ["Pd", "2d", "1/3", "2/3", 0.2615], ["As", "2d", "1/3", "2/3", 0.7404]], "relaxed_in": "r²SCAN+rVV10", "before_relaxation": {"source": "a calculated one from the Alexandria database", "space_group": "P-3m1", "cell": {"a": 4.348, "c": 9.362}, "sites": [["Ba", "1a", 0, 0, 0], ["Sr", "1b", 0, 0, 0.5], ["Pd", "2d", "1/3", "2/3", 0.2625], ["As", "2d", "1/3", "2/3", 0.7417]]}}, "values": {"formation_energy_eV_per_atom": -1.071, "energy_above_hull_meV_per_atom": 4, "cohesive_energy_eV_per_atom": 4.27, "band_gap_eV": 0.0, "states_at_fermi_level_per_eV_per_atom": 0.65, "unenhanced_sommerfeld_coefficient_mJ_per_K2_per_mol_of_atoms": 1.53, "density_g_per_cm3": 6.62, "volume_Å3_per_atom": 24.55, "magnetic_order": "none", "dimensions_of_bonding": 3, "is_polar": false, "nearest_neighbours_Å": {"Pd–As": 2.49, "Sr–Pd": 3.31, "Ba–As": 3.44}, "neighbours": {"Ba": "6 As at 3.44 Å and 6 Pd at 3.46 Å [BaAs₆ octahedron, angles 77 to 103°]", "Sr": "6 Pd at 3.31 Å and 6 As at 3.32 Å [SrAs₆ octahedron, angles 81 to 99°]", "Pd": "3 As at 2.49 Å and 3 Sr at 3.31 Å [PdAs₃ trigonal plane]", "As": "3 Pd at 2.49 Å, 3 Sr at 3.32 Å and 3 Ba at 3.44 Å [AsPd₃Sr₃Ba₃ tricapped trigonal prism]"}, "lowest_mixture_of_other_formulas": [{"formula": "BaPdAs", "space_group": "P6_3/mmc", "share_of_atoms": 0.5, "formation_energy_eV_per_atom": -1.07, "structure_is_by_analogy": true}, {"formula": "SrPdAs", "space_group": "I4_1md", "share_of_atoms": 0.5, "formation_energy_eV_per_atom": -1.079, "structure_is_from": "OQMD"}], "energy_above_that_mixture_meV_per_atom": 4}, "notes_on_the_results": {"notes": ["Through its 6 As, Ba shares faces with 2 Sr, edges with 6 Ba and 6 Pd, and corners with 12 Sr and 6 Pd. Through its 6 As, Sr shares faces with 2 Ba, edges with 6 Sr and 6 Pd, and corners with 12 Ba and 6 Pd. Through its 3 As, Pd shares edges with 3 Ba and 3 Sr, and corners with 3 Ba, 3 Sr and 6 Pd (Pd–As–Pd 120°).", "The formation energy is relative to bcc Ba, fcc Sr (ferromagnetic in r²SCAN+rVV10, unlike the real metal; the moments lower that metal by about 8 meV per Sr atom), fcc Pd (ferromagnetic in r²SCAN+rVV10, unlike the real metal; the moments lower that metal by about 10 meV per Pd atom) and grey As.", "No lower state came from starting with parallel or opposed spins."]}, "run_times": {"relaxation_and_ground_state": ["The learned potential PET-MAD, first guess at the structure, which DFT may not use (6 atoms): 13 s on 4 vCPUs (AMD EPYC).", "r²SCAN+rVV10 single point, 8 runs (6 atoms): from 8 s (243 k-points, light settings) to 25 s (882 k-points) on 4 vCPUs (AMD EPYC), summing to 1.9 min.", "r²SCAN+rVV10 single point, 4 runs (12 atoms, 128 k-points, spin-polarised, light settings): 8 to 13 s each on 16 vCPUs (AMD EPYC), summing to 45 s.", "r²SCAN+rVV10 relaxation, 2 runs (6 atoms): 7 s (300 k-points, 5 steps) and 9 s (882 k-points, 4 steps) on 16 vCPUs (AMD EPYC).", "r²SCAN+rVV10 single point with band energies (6 atoms, 405 k-points, bands at 191 k-points): 11 s on 16 vCPUs (AMD EPYC).", "Together these used 28 vCPU-minutes."]}}